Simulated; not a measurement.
{"formula": "Sr2CuGaO3S", "space_group": "P4/nmm", "property": "point defect", "of": {"defect": "Li on Sr's site", "site": ["Sr", "2c", 0.25, 0.25, 0.1843]}, "method": {"name": "r²SCAN supercell at one k-point, searched from several starting structures in PBEsol, corrected for its size, and set against HSE06's band edges", "program": "VASP 6.6.1, with our DFT code for the band edges and the permittivity, and pydefect 0.10.1 for the correction", "known_error": "Twenty-four acceptors' levels were 0.26 eV from measured ones on average, and mostly too deep; formation energies were 0.5 eV off for Schottky and Frenkel pairs, nearly all in halides, and a like calculation of neutral oxygen vacancies was 0.8 eV off."}, "notes": ["Charges from +1 to −1 were calculated, in a supercell of 128 atoms whose images lie 10.9 Å apart. There, at one mean-value k-point, away from Γ, VASP relaxed nine defect structures with PBEsol, and then, with r²SCAN, the best at each charge that the defect held. A relaxation stops, often at its first step in the second functional, once it is predicted to gain under 4 meV more in the first or 8 meV in the second, and that gain is counted. One that runs out of steps may have up to 50 meV left. The size correction (after Kumagai and Oba) uses a static permittivity of 13.2 to 16.0 by axis. Of two sites it is on the one that is lowest at a charge of −1, by 0.27 eV in PBEsol. Its other charges were started only there, and on another site its levels may differ.", "Only the nearest neighbours are listed, so longer bonds may be left out.", "The remaining notes are on the crystal's structure and ground state.", "r²SCAN puts Cu's and Ag's filled d levels too high, so such a compound's gap is typically 0.8 to 1.5 eV too narrow, and can close."], "structure": {"origin_choice": 2, "cell": {"a": 3.858, "c": 15.749}, "sites": [["Sr", "2c", 0.25, 0.25, 0.1843], ["Sr", "2c", 0.25, 0.25, 0.4133], ["Cu", "2a", 0.75, 0.25, 0], ["Ga", "2c", 0.25, 0.25, 0.6884], ["O", "2c", 0.25, 0.25, 0.5693], ["O", "4f", 0.75, 0.25, 0.2884], ["S", "2c", 0.25, 0.25, 0.9099]], "relaxed_in": "r²SCAN", "starting_structure": "a calculated one from the Materials Project"}, "values": {"host_band_gap_eV": 2.06, "stable_charges": [0, -1], "transition_levels": [{"charges": "0/-1", "above_valence_band_eV": 0.1, "below_conduction_band_eV": 1.96, "kind": "shallow acceptor"}], "formation_energy_with_fermi_level_at_valence_band_top_eV": {"0": 1.67, "-1": 1.77}, "formation_energy_with_fermi_level_in_mid_gap_eV": 0.74, "growth_for_these_energies": {"favours_the_defect": "most", "chemical_potentials_from_elements_at_0_K_eV": {"Li": -1.94, "Sr": -3.55}, "in_equilibrium_with": ["the phases into which the crystal would decompose, in its place", "solid SrS from the Materials Project", "solid Sr₂Ga₂O₅ from the Materials Project", "solid SrSO₄ from the Materials Project", "solid LiGaO₂ from the Materials Project"]}}, "ground_state": {"method": "r²SCAN", "program": "our DFT code", "energy_above_hull_meV_per_atom": 15, "magnetic_order": "none"}, "notes_on_the_results": {"notes": ["Aligned by the mean electrostatic potential, HSE06's valence-band top lies 0.69 eV below r²SCAN's, and its conduction-band bottom 0.18 eV above r²SCAN's, whose gap is 1.19 eV with the supercell's settings. Unless it is said below, a deep level stays put while those edges move, so its depth changes by that edge's shift.", "The level (0/−1) is shallow: no deeper state of its hole was found by a search that began in PBEsol, and a hydrogen-like model with a calculated band mass of 1.7 free-electron masses binds it by roughly 0.1 eV.", "At a charge of −1, it has 4 O at 2.09 Å, where Sr had 4 O at 2.53 Å and 4 S at 3.11 Å (of which 4 S are now 3.57 Å away), and lies 0.8 Å off the site.", "These energies put the crystal 15 meV per atom above its competing phases of other formulas, which is within the functional's error, so it is taken as level with them, which narrows the chemical potentials' range or fixes them.", "O₂ is taken as no richer than at 1000 K and 1 bar, and all else is at 0 K. With the Fermi level less than 0.30 eV below the conduction-band bottom its energy is below zero, so it would form until it had pushed the Fermi level back."]}, "run_times": {"this_property": ["Our DFT code, r²SCAN single point (16 atoms, 36 k-points): 10 s on 4 vCPUs (AMD EPYC).", "Our DFT code, HSE06 single point (16 atoms, 98 k-points): 77 s on 16 vCPUs (AMD EPYC).", "Our DFT code, r²SCAN single point with band energies (16 atoms, 98 k-points, bands at 4 k-points): 14 s on 4 vCPUs (AMD EPYC).", "Our DFT code, r²SCAN DFPT Γ-point phonons, permittivity and Born charges with their ground state (16 atoms, 98 k-points, further k-points of its own for the field's response): 64 s on 16 vCPUs (AMD EPYC).", "pydefect, finite-size charge corrections, 8 runs: 2 to 3 s each on 4 vCPUs (AMD EPYC), summing to 18 s.", "Its runs, timed or not, include those on the perfect crystal, and any on an element, but not those behind its hull of competing phases."]}}